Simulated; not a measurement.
{"formula": "K2Mg(H2P2O7)2·2H2O", "space_group": "P-1", "property": "electronic permittivity and Born charges", "method": {"name": "HSE06 perturbation theory, with the ions held, on the structure from r²SCAN", "program": "dft", "known_error": "In our tests of HSE06 on 19 crystals without moments, the electronic permittivity was typically 2% from the measured one, and at worst 35% too low, but no tested crystal was molecular or hydrogen-bonded."}, "notes": ["The indices and the reflectance, at normal incidence, hold well below the gap and above the vibrations, and the polarisability is by Clausius and Mossotti's relation. A single permittivity is a mean over directions, and the single index and the reflectance follow from the mean electronic permittivity. The principal indices are listed lowest first, and the birefringence is their spread.", "Tensors have x along a and y in the plane of a and b, and a Born tensor is that of the atom at its site's listed position, with a row for each direction of the field. An element's sites are numbered in the structure's order.", "The structure's stability wasn't tested in HSE06.", "The remaining notes are on the crystal's structure and ground state.", "The gap in r²SCAN is typically 20 to 30% too narrow, by our tests."], "values": {"electronic_permittivity": 2.2, "refractive_index": 1.48, "principal_refractive_indices": [1.463, 1.48, 1.504], "birefringence": 0.042, "reflectance_below_the_gap": 0.038, "electronic_polarisability_Å3_per_formula_unit": 24.3, "electronic_permittivity_tensor": [[2.24, 0.02, 0.04], [0.02, 2.15, -0.01], [0.04, -0.01, 2.2]], "born_charges_e": [{"site": "K", "mean": 1.22, "tensor": [[1.22, -0.07, 0.03], [-0.08, 1.24, 0.05], [0.04, 0.03, 1.21]]}, {"site": "Mg", "mean": 2.14, "tensor": [[1.87, 0.11, 0.08], [0.08, 2.42, 0.26], [0.12, 0.2, 2.12]]}, {"site": "H1", "mean": 0.59, "tensor": [[0.55, 0.3, 0.11], [0.37, 0.86, 0.16], [0.11, 0.13, 0.35]]}, {"site": "H2", "mean": 0.62, "tensor": [[0.31, -0.02, 0.01], [-0.04, 0.39, 0.15], [-0.1, 0.26, 1.17]]}, {"site": "H3", "mean": 0.81, "tensor": [[0.41, -0.07, 0.31], [-0.21, 0.41, -0.62], [0.42, -0.22, 1.62]]}, {"site": "H4", "mean": 0.89, "tensor": [[1.88, 0.71, 0.11], [0.39, 0.48, 0.02], [0.01, -0.02, 0.31]]}, {"site": "P1", "mean": 3.24, "tensor": [[3.66, -0.22, 0.1], [0.09, 2.96, 0.1], [0.29, -0.35, 3.09]]}, {"site": "P2", "mean": 3.28, "tensor": [[3.59, -0.14, -0.11], [-0.12, 3.31, -0.26], [-0.21, -0.2, 2.95]]}, {"site": "O1", "mean": -1.11, "tensor": [[-0.86, -0.15, -0.09], [-0.15, -1.19, -0.1], [-0.04, -0.15, -1.3]]}, {"site": "O2", "mean": -1.65, "tensor": [[-2.88, 0.51, -0.01], [0.44, -0.98, -0.04], [-0.05, 0, -1.08]]}, {"site": "O3", "mean": -1.45, "tensor": [[-1.3, -0.13, -0.19], [-0.23, -1.63, -0.48], [-0.24, -0.33, -1.42]]}, {"site": "O4", "mean": -1.43, "tensor": [[-1.23, -0.04, -0.06], [0.02, -1.69, -0.45], [-0.04, -0.44, -1.38]]}, {"site": "O5", "mean": -1.6, "tensor": [[-1.19, 0, -0.18], [-0.06, -1.99, 0.57], [-0.17, 0.4, -1.62]]}, {"site": "O6", "mean": -1.6, "tensor": [[-1.99, -0.1, -0.58], [-0.07, -1.01, 0.05], [-0.4, 0.15, -1.81]]}, {"site": "O7", "mean": -1.42, "tensor": [[-1.09, -0.24, -0.03], [-0.16, -1.48, 0.65], [-0.1, 0.58, -1.68]]}, {"site": "O8", "mean": -1.46, "tensor": [[-2.03, -0.39, 0.54], [-0.22, -0.9, 0.08], [0.41, 0.05, -1.46]]}]}, "structure": {"cell": {"a": 6.829, "b": 7.374, "c": 7.58, "alpha": 80.6, "beta": 72.13, "gamma": 82.76}, "sites": [["K", "2i", 0.3832, 0.7593, 0.2063], ["Mg", "1a", 0, 0, 0], ["H", "2i", 0.118, 0.3119, 0.782], ["H", "2i", 0.1298, 0.1748, 0.6406], ["H", "2i", 0.2552, 0.4499, 0.0288], ["H", "2i", 0.4463, 0.2259, 0.4248], ["P", "2i", 0.1772, 0.2237, 0.2532], ["P", "2i", 0.2514, 0.6845, 0.7413], ["O", "2i", 0.056, 0.2047, 0.7668], ["O", "2i", 0.0642, 0.7269, 0.6483], ["O", "2i", 0.2005, 0.1032, 0.1053], ["O", "2i", 0.2372, 0.8215, 0.8712], ["O", "2i", 0.2477, 0.4852, 0.83], ["O", "2i", 0.2644, 0.1432, 0.4108], ["O", "2i", 0.2707, 0.4125, 0.1609], ["O", "2i", 0.4365, 0.7101, 0.5601]], "relaxed_in": "r²SCAN", "starting_structure": "a measured one from the Crystallography Open Database"}, "ground_state": {"method": "r²SCAN", "program": "dft", "energy_above_hull_meV_per_atom": 0, "magnetic_order": "none"}, "run_times": {"this_property": ["HSE06 single point (31 atoms, 8 k-points): 16 s on 16 vCPUs (AMD EPYC).", "HSE06 DFPT permittivity and Born charges with their ground state (31 atoms, 8 k-points, further k-points of its own for the field's response): 84 s on 16 vCPUs (AMD EPYC).", "Together these used 27 vCPU-minutes."]}}